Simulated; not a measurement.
{"formula": "IrIn3", "space_group": "Pnma", "property": "lattice thermal conductivity", "of": {"temperature_K": 300}, "method": {"name": "the phonons' Boltzmann equation with three-phonon, four-phonon and isotope scattering but none by electrons, and wave-like tunnelling between branches, on forces from r²SCAN", "program": "The DFT code, phono3py 4.13 and FourPhonon 1.3, with our own scripts for the force constants", "known_error": "In our test on six metals, against the lattice's part in published calculations that have the electrons' scattering, three came within 15% and three were about 2 to 4 times too high, and four carbides and nitrides that we checked for their high values were 4 to 9 times too high."}, "notes": ["The conductivity is a mean over directions, for the perfect lattice as it is at 0 K, whether or not that survives to this temperature.", "The force constants were fitted to the forces in 86 randomly displaced supercells, without the long-range forces of Born charges, which need a gap.", "In r²SCAN the crystal has no gap, or one of under 0.1 eV. Heat that electrons carry, which is most of a good metal's, is left out, and so is their scattering of phonons. In our test, InAs, InSb and black phosphorus, whose calculated gaps are under 0.1 eV, came within 13% of their measured conductivities. Cu, TiC and θ-TaN came within 15% of the lattice's part in published calculations that have that scattering, but W was 4 times as high. Al was about 2 to 3.5 times as high as published even without it. TiN, HfN, TaC and NbC, which were checked for their high values, were 4 to 9 times as high as published lattice parts.", "The strongest bonds set the cubic forces' share, which says little of a loosely held atom.", "The carriers' medians are weighted by the heat that each mode carries, and that of the free path needn't be the product of the other two. These medians follow whichever modes still carry the heat, so more scattering can raise them.", "Branches are counted from the lowest at each wavevector.", "The phonons' mesh has 441 wavevectors, and a listed mode's share of the heat is that of all its equivalent wavevectors together. The modes nearest Γ also stand for the longer waves that the mesh misses, so their shares, and those of the lowest frequencies, depend on the mesh.", "Tunnelling between branches is in the conductivity, and is left out of the shares of the heat and of the medians.", "The grains' walls are taken to scatter every phonon. The values by axis within one grain have the bulk crystal's tunnelling.", "An element's sites are numbered in the order in which the structure lists them.", "The heat capacity and the diffusivity too are the vibrations' alone.", "The supercells' electrons are smeared by 0.2 eV, which weakens any anomaly that comes from the Fermi surface.", "Wavevectors q are in the reciprocal axes of the conventional cell.", "The values leave out spin–orbit coupling."], "structure": {"cell": {"a": 7.494, "b": 8.349, "c": 5.345}, "sites": [["Ir", "4c", 0.1281, 0.25, 0.0625], ["In", "4c", 0.4913, 0.25, 0.918], ["In", "8d", 0.1687, 0.5537, 0.8634]], "relaxed_in": "r²SCAN", "starting_structure": "a calculated one from the Materials Project"}, "values": {"conductivity_W_per_m_K": 2.1, "conductivity_by_axis_W_per_m_K": {"a": 2.0, "b": 2.5, "c": 1.8}, "isotopically_pure_conductivity_W_per_m_K": 2.1, "conductivity_in_100_nm_grains_W_per_m_K": 1.5, "conductivity_by_axis_within_one_100_nm_grain_W_per_m_K": {"a": 1.4, "b": 1.7, "c": 1.4}, "frequency_below_which_heat_is_carried_in_100_nm_grains_cm-1": {"50%": 44, "90%": 107}, "percent_of_heat_by_the_lowest_three_branches_in_100_nm_grains": 57, "lattice_thermal_diffusivity_mm2_per_s": 1.1, "isochoric_heat_capacity_MJ_per_m3_K": 1.93, "heat_carriers": {"median_free_path_nm": 26, "median_speed_km_per_s": 1.9, "median_lifetime_ps": 12, "percent_of_heat_capacity_that_carries_half_the_heat": 0.75}, "frequency_below_which_heat_is_carried_cm-1": {"50%": 36, "90%": 96}, "percent_of_heat_by_frequency_cm-1": {"0 to 20": 16, "20 to 40": 38, "40 to 60": 22, "60 to 80": 9, "80 to 100": 5, "100 to 120": 5, "over 120": 5}, "percent_of_heat_by_branch": {"1": 21, "2": 24, "3": 23, "4": 3, "5": 3, "6": 3, "7 to 48": 23}, "modes_that_carry_the_most_heat": [{"branch": 3, "at": "q = (0, 1/7, 0)", "equivalent_wavevectors": 2, "frequency_cm-1": 24, "speed_km_per_s": 4.1, "lifetime_ps": 61, "percent_of_heat": 4.9}, {"branch": 3, "at": "q = (1/7, 1/7, 0)", "equivalent_wavevectors": 4, "frequency_cm-1": 34, "speed_km_per_s": 3.8, "lifetime_ps": 28, "percent_of_heat": 3.8}, {"branch": 3, "at": "q = (1/7, 0, 0)", "equivalent_wavevectors": 2, "frequency_cm-1": 23, "speed_km_per_s": 3.6, "lifetime_ps": 52, "percent_of_heat": 3.6}, {"branch": 3, "at": "q = (0, 1/7, 1/9)", "equivalent_wavevectors": 4, "frequency_cm-1": 36, "speed_km_per_s": 3.9, "lifetime_ps": 20, "percent_of_heat": 2.9}, {"branch": 3, "at": "q = (1/7, 1/7, 1/9)", "equivalent_wavevectors": 8, "frequency_cm-1": 42, "speed_km_per_s": 3.5, "lifetime_ps": 13, "percent_of_heat": 2.7}, {"branch": 1, "at": "q = (0, 1/7, 0)", "equivalent_wavevectors": 2, "frequency_cm-1": 12, "speed_km_per_s": 2.0, "lifetime_ps": 97, "percent_of_heat": 1.9}, {"branch": 2, "at": "q = (0, 1/7, 0)", "equivalent_wavevectors": 2, "frequency_cm-1": 13, "speed_km_per_s": 2.2, "lifetime_ps": 84, "percent_of_heat": 1.9}, {"branch": 2, "at": "q = (1/7, 0, 0)", "equivalent_wavevectors": 2, "frequency_cm-1": 14, "speed_km_per_s": 2.1, "lifetime_ps": 75, "percent_of_heat": 1.9}], "heat_capacity_weighted_anharmonic_linewidth_percent_of_frequency": 2.3, "cubic_forces_at_classical_thermal_displacements_percent_of_harmonic": 20, "four_phonon_percent_of_heat_carrying_phonons_scattering": 7, "tunnelling_percent_of_conductivity": 10}, "ground_state": {"method": "r²SCAN", "program": "dft", "energy_above_hull_meV_per_atom": 0, "magnetic_order": "none"}, "notes_on_the_results": {"notes": ["The conductivity would be 7% higher without four-phonon scattering, and unchanged in the relaxation-time approximation.", "Our own correction for the longest sound waves, which phono3py's mesh samples poorly, gives 13% of the conductivity.", "Tunnelling isn't calculated again for the mean values without four-phonon scattering, with one isotope of each element and in grains, but is held at 0.20 W/(m K).", "By the fitted force constants, the lowest optical mode at Γ is 45 cm⁻¹, with 100% of its kinetic energy on In (89% on In2 and 11% on In1); and the lowest mode of the waves that double the cell, at q = (0, 1/2, 0), is 38 cm⁻¹, moving the atoms mostly along a, with 65% of its kinetic energy on In (38% on In2 and 27% on In1) and 35% on Ir. Under 40 cm⁻¹ the fit can be off by tens of cm⁻¹, and can hide a weak instability.", "A separate calculation of its harmonic spectrum, by frozen waves, found no imaginary mode at its own wavevectors."]}, "run_times": {"this_property": ["Drawing of randomly displaced supercells: 2 s on 4 vCPUs (AMD EPYC).", "r²SCAN single point, 90 runs: from 24 s (48 atoms, 18 k-points) to 1.9 min (80 atoms, 3×3×3 k-mesh) on 16 vCPUs, summing to 88 min.", "phono3py and FourPhonon, phonon Boltzmann transport with three-phonon scattering and randomly sampled four-phonon processes, after a fit of force constants to given forces (16 atoms, 441 three-phonon q-points): 2.5 min on 16 vCPUs (AMD EPYC).", "Together these used 24 vCPU-hours."]}}